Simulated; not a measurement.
{"formula": "BaPb3", "space_group": "R-3m", "property": "orbital make-up of the electronic states", "method": {"name": "r²SCAN, with Löwdin's projections of the states", "program": "our DFT code", "known_error": "In our tests on 61 crystals, our DFT code and VASP agreed within 0.05 eV on a centre and 1 point on a share nine times in ten, but another choice of orbitals often changes a share by 10 to 60% of itself, and typically moves a centre by 0.1 eV, or by 0.3 for an early metal's d and 0.7 for a metal's p."}, "notes": ["Our DFT code projects the states on free atoms' orbitals, made orthogonal by Löwdin's method, and our own script averages over energy, so counts and shares are approximate.", "A shell's centre is the mean energy of the middle 80% of its filled states, over all its element's atoms, and its marks are the means around their 10% and 90% points. Its count includes its share of the bonds, so a formally empty shell has one too.", "Energies are from the Fermi level, and states are counted down to −17 eV. A shell may have gaps between its marks, so its centre is a mean and needn't be a level. Weight in a distant band can pull a mark far out, and the centre too.", "Densities of states are of both spins, and are converged to about 5%, except beside narrow peaks and in dips. Those at the Fermi level are averaged over about 0.1 eV, so beside a steep edge they take in its tail.", "The rest of the states lies in shells that aren't named, such as most elements' outer s, or in no orbital, as between the atoms. Most metals' empty p shells aren't projected on, so their neighbours' counts and shares take in part of that weight.", "The empty d shell of Ba is projected on for the shares, and not for the counts.", "The d shell of Ba is wide enough to take in part of the neighbours' states, so its weight at the Fermi level can be too high.", "These states are calculated without spin–orbit coupling, which would split Ba 5p and Pb 6p.", "The remaining notes are on the crystal's structure and ground state.", "A real form can lie above another if it is made at high pressure or temperature. DFT can also misrank two forms, as r²SCAN puts rutile above anatase, and hcp Co above bcc."], "structure": {"cell": {"a": 7.429, "c": 25.802}, "sites": [["Ba", "3a", 0, 0, 0], ["Ba", "6c", 0, 0, 0.2162], ["Pb", "9e", 0.5, 0, 0], ["Pb", "18h", 0.143, 0.857, 0.5569]], "relaxed_in": "r²SCAN", "starting_structure": "a calculated one from the Materials Project"}, "values": {"filled_shells": {"Ba 5p": {"electrons_per_atom": 5.9, "centre_eV": -14.07, "lower_mark_eV": -14.2, "upper_mark_eV": -13.7}, "Pb 6s": {"electrons_per_atom": 1.8, "centre_eV": -8.3, "lower_mark_eV": -10.4, "upper_mark_eV": -5.1}, "Pb 6p": {"electrons_per_atom": 2.6, "centre_eV": -2.09, "lower_mark_eV": -7.1, "upper_mark_eV": -0.5}}, "states_at_the_fermi_level_per_eV_per_atom": 0.49, "mean_states_per_eV_per_atom_in_ranges_from_the_fermi_level": {"−1.5 to 0 eV": 0.54, "−0.3 to 0 eV": 0.53, "0 to 0.3 eV": 0.47, "0 to 1.5 eV": 0.54}, "shares_at_the_fermi_level_percent": {"Pb 6p": 69, "Ba 5d": 21, "Pb 6s": 7, "the rest": 3}, "states_at_the_fermi_level_per_eV_per_atom_of_its_element": {"Ba 5d": 0.42, "Pb 6s": 0.045, "Pb 6p": 0.45}}, "ground_state": {"method": "r²SCAN", "program": "our DFT code", "energy_above_hull_meV_per_atom": 7, "magnetic_order": "none"}, "notes_on_the_results": {"notes": ["Within 1.5 eV of the Fermi level the density of states, per eV and atom and averaged over about 0.1 eV, is highest (0.75) at the lower end of that range. Within 1.5 eV of the Fermi level it is lowest (0.36) at −0.35 eV.", "The remaining notes are on the crystal's structure and ground state.", "The crystal lies 7 meV per atom above another structure of this formula, one from OQMD in space group P4mm."]}, "run_times": {"this_property": ["Our DFT code, r²SCAN single point with density of states, 2 runs (12 atoms, 6×6×6 k-mesh, 11×11×11 k-mesh for the density of states): 33 to 44 s each on 16 vCPUs (AMD EPYC).", "Of these, the runs added for the analysis of the shells (methods run: r²SCAN) used 8.8 vCPU-minutes.", "Of these, the runs added for the analysis of the Fermi level (methods run: r²SCAN) used 12 vCPU-minutes.", "A calculation may also rest on runs that weren't added for it."]}}